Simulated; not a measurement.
{"formula": "KSn2", "space_group": "P6_3/mmc", "property": "relaxed structure and formation energy", "method": {"name": "r²SCAN", "program": "dft", "known_error": "On alloys and other crystals with few anions or none in our tests, it missed measured formation enthalpies by 0.05 eV per atom and volumes by 1.5% on average. Its competing phases and elements may have used any of our builds. Put on one zero, their energies agreed within 0.13 meV per atom in nine of ten, but about one magnetic run in fifty ended in another state."}, "notes": ["A learned potential took the relaxation's first steps, and DFT finished it. No distortion of lower symmetry was looked for, except any that an order of spins or orbitals brings, so the crystal may be unstable against one.", "The states at the Fermi level are averaged over about 0.1 eV.", "A label such as Sn1 counts that element's sites, in the structure's order.", "The formation energy is relative to bcc K and grey Sn.", "A real form can lie above another if it is made at high pressure or temperature. DFT can also misrank two forms, as r²SCAN puts rutile above anatase, and hcp Co above bcc.", "r²SCAN puts grey tin, the reference for Sn, about 0.1 eV per atom too far below white tin, the metal (against the real difference in Mehl et al., arXiv:2010.07168). So a metal's formation energy can be about 0.1 eV too high for each Sn atom, as our fit to measured intermetallics also finds, with a wide scatter. That changes its energy above the hull only where elemental Sn is a competing phase."], "values": {"formation_energy_eV_per_atom": -0.214, "energy_above_hull_meV_per_atom": 57, "cohesive_energy_eV_per_atom": 2.67, "band_gap_eV": 0.0, "states_at_fermi_level_per_eV_per_atom": 0.39, "unenhanced_sommerfeld_coefficient_mJ_per_K2_per_mol_of_atoms": 0.91, "density_g_per_cm3": 4.91, "volume_Å3_per_atom": 31.15, "magnetic_order": "none", "formation_energy_with_spin_orbit_eV_per_atom": -0.214, "band_gap_with_spin_orbit_eV": 0.0, "states_at_fermi_level_with_spin_orbit_per_eV_per_atom": 0.39, "dimensions_of_bonding": 3, "is_polar": false, "nearest_neighbours_Å": {"Sn–Sn": 3.18, "K–Sn": 3.75}, "neighbours": {"K": "12 Sn (6 at 3.75 and 6 at 3.77 Å) and 4 K (1 at 3.85 and 3 at 3.96 Å)", "Sn1": "6 Sn at 3.21 Å and 6 K at 3.77 Å", "Sn2": "6 Sn (2 at 3.18, 2 at 3.21 and 2 at 3.25 Å) and 6 K (4 at 3.75 and 2 at 3.77 Å)"}, "lowest_mixture_of_other_formulas": [{"formula": "K4Sn9", "space_group": "P2_1/c", "share_of_atoms": 0.867, "formation_energy_eV_per_atom": -0.255, "structure_is_from": "the Materials Project"}, {"formula": "KSn", "space_group": "I4_1/acd", "share_of_atoms": 0.133, "formation_energy_eV_per_atom": -0.374, "structure_is_from": "the Materials Project"}], "energy_above_that_mixture_meV_per_atom": 57}, "structure": {"cell": {"a": 6.43, "c": 10.438}, "sites": [["K", "4f", "1/3", "2/3", 0.0655], ["Sn", "2a", 0, 0, 0], ["Sn", "6h", 0.8317, 0.6634, 0.25]], "relaxed_in": "r²SCAN", "before_relaxation": {"source": "a calculated one from the Materials Project", "space_group": "P6_3/mmc", "cell": {"a": 6.526, "c": 10.164}, "sites": [["K", "4f", "1/3", "2/3", 0.0672], ["Sn", "2a", 0, 0, 0], ["Sn", "6h", 0.8324, 0.6648, 0.25]]}}, "notes_on_the_results": {"notes": ["The values with spin–orbit coupling rest on a further run, with no atom moved. All the others leave it out. The coupling's change in the states at the Fermi level is only rough, above all near a band's edge, since its tetrahedra aren't corrected for the bands' curvature.", "The hull is built from a list of measured and predicted phases of these elements, in the same method. Most of those were relaxed by a learned potential and then loosely by DFT, which in a few left the potential's cell as it was. Where a further search of such a phase's structure and magnetic order ended lower and lowers the hull, that result counts.", "Another structure of this formula, one from our own calculations in space group C2/m, lies 35 meV per atom below the crystal. That structure has a formation energy of −0.248 eV per atom and 33.9 Å³ per atom, and is listed with 6 atoms in its primitive cell. On its own mesh of k-points, that structure's gap is zero in r²SCAN.", "The relaxed crystal is itself among the listed phases, one from the Materials Project, and the Materials Project or the COD lists a sample in its space group.", "No moments survive from a start with parallel spins."]}, "run_times": {"relaxation_and_ground_state": ["The learned potential PET-MAD, first guess at the structure, which DFT may not use (12 atoms): 8 s on 4 vCPUs (AMD EPYC).", "r²SCAN single point, 4 runs (12 atoms): from 11 s (144 k-points, light settings) to 20 s (144 k-points, spin-polarised, light settings) on 4 vCPUs (AMD EPYC), summing to 70 s.", "r²SCAN relaxation, 2 runs (12 atoms): 10 s (144 k-points, 7 steps) and 11 s (320 k-points, 4 steps) on 16 vCPUs (AMD EPYC).", "r²SCAN single point with band energies (12 atoms, 144 k-points, bands at 74 k-points): 13 s on 16 vCPUs (AMD EPYC).", "r²SCAN single point with density of states (12 atoms, 75 k-points, 600-point k-mesh for the density of states): 8 s on 16 vCPUs (AMD EPYC).", "r²SCAN+SOC single point with density of states (12 atoms, 75 k-points, 600-point k-mesh for the density of states): 23 s on 16 vCPUs (AMD EPYC).", "Together these used 23 vCPU-minutes."]}}